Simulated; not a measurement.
{"formula": "Sr2MnPd3Sb4", "space_group": "P-4m2", "property": "orbital make-up of the electronic states", "method": {"name": "r²SCAN, with Löwdin's projections of the states", "program": "our DFT code", "known_error": "In our tests on 61 crystals, our DFT code and VASP agreed within 0.05 eV on a centre and 1 point on a share nine times in ten, but another choice of orbitals often changes a share by 10 to 60% of itself, and typically moves a centre by 0.1 eV, or by 0.3 for an early metal's d and 0.7 for a metal's p."}, "notes": ["Our DFT code projects the states on free atoms' orbitals, made orthogonal by Löwdin's method, and our own script averages over energy, so counts and shares are approximate.", "A shell's centre is the mean energy of the middle 80% of its filled states, over all its element's atoms, and its marks are the means around their 10% and 90% points. Its count includes its share of the bonds, so a formally empty shell has one too.", "Energies are from the Fermi level, and states are counted down to −12 eV, or −17 for Sb 5s and Sb 5p. A shell may have gaps between its marks, so its centre is a mean and needn't be a level. Weight in a distant band can pull a mark far out, and the centre too.", "Densities of states are of both spins, and are converged to about 5%, except beside narrow peaks and in dips. Those at the Fermi level are averaged over about 0.1 eV, so beside a steep edge they take in its tail.", "The rest of the states lies in shells that aren't named, such as most elements' outer s, or in no orbital, as between the atoms. Most metals' empty p shells aren't projected on, so their neighbours' counts and shares take in part of that weight.", "The empty d shell of Sr is projected on for the shares, and not for the counts.", "The d shell of Sr is wide enough to take in part of the neighbours' states, so its weight at the Fermi level can be too high.", "These states are calculated without spin–orbit coupling, which would split Sb 5p.", "The remaining notes are on the crystal's structure and ground state.", "r²SCAN can give a metal moments that are too large, or that the real one lacks, and can choose the wrong order."], "caution": "The crystal's structure or ground state is in some doubt; see the notes after the results.", "structure": {"cell": {"a": 4.619, "c": 11.14}, "sites": [["Sr", "2g", 0, 0.5, 0.2496], ["Mn", "1a", 0, 0, 0], ["Pd", "1b", 0.5, 0.5, 0], ["Pd", "2g", 0, 0.5, 0.6265], ["Sb", "1c", 0.5, 0.5, 0.5], ["Sb", "1d", 0, 0, 0.5], ["Sb", "2g", 0, 0.5, 0.8669]], "relaxed_in": "r²SCAN", "starting_structure": "a calculated one from the Alexandria database"}, "values": {"filled_shells": {"Mn 3d": {"electrons_per_atom": 5.5, "centre_eV": -3.44, "lower_mark_eV": -4.5, "upper_mark_eV": -1.5}, "Pd 4d": {"electrons_per_atom": 9.4, "centre_eV": -3.24, "lower_mark_eV": -4.7, "upper_mark_eV": -1.6}, "Sb 5s": {"electrons_per_atom": 1.7, "centre_eV": -9.62, "lower_mark_eV": -11.2, "upper_mark_eV": -3.9}, "Sb 5p": {"electrons_per_atom": 3.9, "centre_eV": -3.19, "lower_mark_eV": -5.5, "upper_mark_eV": -0.7}}, "states_at_the_fermi_level_per_eV_per_atom": 0.31, "mean_states_per_eV_per_atom_in_ranges_from_the_fermi_level": {"−1.5 to 0 eV": 0.55, "−0.3 to 0 eV": 0.42, "0 to 0.3 eV": 0.28, "0 to 1.5 eV": 0.37}, "shares_at_the_fermi_level_percent": {"Sb 5p": 46, "Pd 4d": 23, "Sr 4d": 12, "Mn 3d": 9, "Sb 5s": 3, "the rest": 6}, "states_at_the_fermi_level_per_eV_per_atom_of_its_element": {"Sr 4d": 0.19, "Mn 3d": 0.28, "Pd 4d": 0.24, "Sb 5s": 0.026, "Sb 5p": 0.36}}, "ground_state": {"method": "r²SCAN", "program": "our DFT code", "energy_above_hull_meV_per_atom": 4, "magnetic_order": "antiferromagnetic", "kind_of_order_is_decided_in_this_method": false}, "notes_on_the_results": {"notes": ["Within 1.5 eV of the Fermi level the density of states, per eV and atom and averaged over about 0.1 eV, is highest (0.73) at the lower end of that range. Within 1.5 eV of the Fermi level it is lowest (0.25) at +0.60 eV.", "The remaining notes are on the crystal's structure and ground state.", "The magnetic order is undecided, since the lowest states are too close to rank with confidence."]}, "run_times": {"this_property": ["Our DFT code, r²SCAN single point with density of states, 2 runs (20 atoms, 192 k-points, 588-point k-mesh for the density of states, spin-polarised): 2.5 to 3.1 min each on 16 vCPUs (AMD EPYC).", "Of these, the runs added for the analysis of the shells (methods run: r²SCAN) used 49 vCPU-minutes.", "Of these, the runs added for the analysis of the Fermi level (methods run: r²SCAN) used 40 vCPU-minutes.", "A calculation may also rest on runs that weren't added for it."]}}